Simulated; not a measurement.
{"formula": "SrPdS2", "space_group": "Cmcm", "property": "band gap", "method": {"name": "HSE06, without phonons or spin–orbit coupling, but for the values that name the coupling", "program": "dft", "known_error": "In our tests on nine compounds of Pd, Pt or Ir without moments, none an oxide, fluoride or chloride, HSE06 missed the measured gap by 0.3 eV on average, either way."}, "notes": ["HSE06's band edges were sought on its k-mesh, at points where the ground state's bands lie at or near their edges, and where its own levels pointed to a narrower gap. So a place that symmetry doesn't fix is usually taken from those bands, and is only rough.", "Coordinates of k are in the reciprocal axes of the conventional cell."], "structure": {"cell": {"a": 6.716, "b": 9.944, "c": 5.629}, "sites": [["Sr", "4c", 0, 0.3515, 0.25], ["Pd", "4a", 0, 0, 0], ["S", "8g", 0.2417, 0.1008, 0.25]], "relaxed_in": "r²SCAN", "starting_structure": "a calculated one from the Open Quantum Materials Database"}, "values": {"band_gap_eV": 1.45, "gap_type": "indirect", "valence_top_at": "near k = (0.61, 0, 0)", "conduction_bottom_at": "Γ", "least_direct_gap_eV": 1.57, "least_direct_gap_at": "Γ", "band_gap_with_spin_orbit_eV": 1.45}, "ground_state": {"method": "r²SCAN", "program": "dft", "energy_above_hull_meV_per_atom": 91, "band_gap_eV": 0.55, "magnetic_order": "none"}, "notes_on_the_results": {"notes": ["Spin–orbit coupling doesn't change the gap in r²SCAN on this structure, and so is taken not to change HSE06's."]}, "run_times": {"this_property": ["HSE06 single point with band energies (8 atoms, 105 k-points, bands at 5 k-points): 20 s on 16 vCPUs (AMD EPYC).", "r²SCAN+SOC single point with band energies (8 atoms, 72 k-points, with a search for the band edges over many further k-points): 9 s on 16 vCPUs (AMD EPYC).", "Together these used 7.7 vCPU-minutes.", "Of these, the runs added for a study of the band edges with spin–orbit coupling (methods run: r²SCAN+SOC) used 2.4 vCPU-minutes.", "A calculation may also rest on runs that weren't added for it."]}}